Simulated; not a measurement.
{"formula": "InMo3Te3", "space_group": "P6_3/m", "property": "Seebeck coefficient against doping and temperature", "of": {"carriers": "holes"}, "method": {"name": "Boltzmann equation at a constant relaxation time, on r²SCAN's bands with spin–orbit coupling and without rVV10", "program": "The DFT code and BoltzTraP2 26.3.1", "known_error": "In our tests on six undoped semimetals at 300 K, it had the wrong sign in four, and missed the measured coefficients by 9 to 177 μV/K. In later tests with the DFT code on ScAs and WSi₂, whose bands overlap by over 1 eV, it had the right signs, and missed their small coefficients by up to 7 μV/K. Our only test on a doped crystal whose bands overlap by over 0.1 eV in r²SCAN was Cu₃SbSe₄, which is really a semiconductor, and there it missed measured coefficients by up to 340 μV/K."}, "notes": ["BoltzTraP2 interpolated the bands from 406 k-points that symmetry leaves distinct, and misses further points near the edges by about 10 meV.", "Each mass is that of one parabolic band with as many holes and the same conductivity or Seebeck coefficient. Those are of the holes alone, and count the undoped crystal's own among them. The Seebeck mass is null where no such band was found.", "While one sign of carrier conducts, the coefficient depends on how the relaxation time changes with energy, and not on its length. The second set of values has scattering in proportion to the density of states, which in doped crystals missed measurements by more, nearly always falling short, and sometimes had the wrong sign. Among undoped semimetals it had the measured sign in CoSi, NbP, NbAs, TaAs and ScAs, but on r²SCAN's bands not in Fe₂VAl.", "Doping only moves the Fermi level in the static crystal's bands, which is crude at 10²¹ per cm³. Phonon drag and polarons are left out, and whether the crystal can be so doped or so heated isn't calculated."], "caution": "Some of these results are doubtful; see the notes after them.", "values": {"net_doping_per_cm3": [1e+18, 1e+19, 1e+20, 1e+21], "seebeck_coefficient_microvolt_per_K": {"300 K": [22, 24, 3, -15], "600 K": [2, 2, -1, -20], "900 K": [-6, -6, -6, -19]}, "seebeck_coefficient_with_scattering_by_density_of_states_microvolt_per_K": {"300 K": [25, 28, 14, -33], "600 K": [18, 17, 6, -47], "900 K": [17, 16, 9, -49]}, "seebeck_coefficient_by_axis_microvolt_per_K": {"a": {"300 K": [-10, -10, -14, 21], "600 K": [-37, -36, -30, 80], "900 K": [-64, -63, -52, 146]}, "c": {"300 K": [23, 25, 3, -16], "600 K": [3, 3, 0, -22], "900 K": [-5, -5, -6, -23]}}, "conductivity_over_relaxation_time_1e18_per_ohm_m_s": {"300 K": [46, 47, 55, 42], "600 K": [50, 50, 51, 43], "900 K": [50, 50, 50, 44]}, "conductivity_over_relaxation_time_by_axis_1e18_per_ohm_m_s": {"a": {"300 K": [1.2, 1.2, 1.1, 1.0], "600 K": [1.2, 1.2, 1.1, 1.2], "900 K": [1.2, 1.2, 1.1, 1.6]}, "c": {"300 K": [140, 140, 160, 120], "600 K": [150, 150, 150, 130], "900 K": [150, 150, 150, 130]}}, "undoped_seebeck_coefficient_microvolt_per_K": {"300 K": 22, "600 K": 2, "900 K": -6}, "undoped_seebeck_coefficient_with_scattering_by_density_of_states_microvolt_per_K": {"300 K": 25, "600 K": 18, "900 K": 17}, "undoped_seebeck_coefficient_by_axis_microvolt_per_K": {"a": {"300 K": -10, "600 K": -37, "900 K": -65}, "c": {"300 K": 23, "600 K": 3, "900 K": -5}}, "undoped_conductivity_over_relaxation_time_1e18_per_ohm_m_s": {"300 K": 46, "600 K": 50, "900 K": 50}, "undoped_conductivity_over_relaxation_time_by_axis_1e18_per_ohm_m_s": {"a": {"300 K": 1.2, "600 K": 1.2, "900 K": 1.2}, "c": {"300 K": 140, "600 K": 150, "900 K": 150}}, "undoped_carriers_of_each_sign_per_cm3": {"300 K": 5.5e+19, "600 K": 9.4e+19, "900 K": 1.6e+20}, "fermi_level_below_the_valence_band_top_eV": {"300 K": [0.03, 0.03, 0.08, 0.58], "600 K": [0.04, 0.05, 0.09, 0.57], "900 K": [0.08, 0.08, 0.11, 0.55]}, "conductivity_mass_in_electron_masses": {"300 K": [0.059, 0.06, 0.075, 0.67], "600 K": [0.089, 0.09, 0.11, 0.66], "900 K": [0.14, 0.14, 0.16, 0.65]}, "seebeck_mass_in_electron_masses": {"300 K": [0.59, 0.57, 0.21, null], "600 K": [0.34, 0.33, 0.24, null], "900 K": [0.26, 0.26, 0.22, null]}, "highest_power_factor_over_relaxation_time_1e10_W_per_m_K2_s": {"300 K": 3.1, "600 K": 0.11}, "doping_at_that_power_factor_per_cm3": {"300 K": 3e+19, "600 K": 5e+20}, "seebeck_coefficient_at_that_power_factor_microvolt_per_K": {"300 K": 25, "600 K": 5}, "overlap_of_these_bands_eV": 0.19}, "structure": {"cell": {"a": 9.456, "c": 4.581}, "sites": [["In", "2c", "1/3", "2/3", 0.25], ["Mo", "6h", 0.03, 0.1736, 0.25], ["Te", "6h", 0.373, 0.3073, 0.25]], "relaxed_in": "r²SCAN+rVV10", "starting_structure": "a calculated one from the Materials Project"}, "ground_state": {"method": "r²SCAN+rVV10", "program": "dft", "energy_above_hull_meV_per_atom": 0, "magnetic_order": "none"}, "notes_on_the_results": {"notes": ["The undoped crystal's own electrons and holes change the coefficient by 10 μV/K or more up to 10²⁰ per cm³ at 300 K, up to 10²⁰ at 600 K and up to 10²⁰ at 900 K, and the second set's often at heavier doping and lower temperature too. Those values, of which some even have their sign reversed, hang on the overlap, and on giving electrons and holes the same relaxation time. r²SCAN can close a real gap.", "The bands have an overlap of 0.19 eV, against an overlap of 0.21 eV without spin–orbit coupling. A narrow gap or an overlap can change much with the method, and these results with it.", "Within 0.3 eV of their top, the valence bands have maxima at L (one valley). Valleys with a barrier of under 15 meV between them count as one.", "If the real crystal has a gap, even HSE06 may leave it too narrow or closed, since the structure was relaxed without one, which can move the bonds that set it.", "The undoped values hang on the overlap, and the coefficient above all on the assumption that electrons and holes have the same relaxation time. At 900 K the two sets disagree even in its sign, so the bands alone don't settle it.", "The values without an axis are for grains of all orientations side by side. It can conduct under 5% as well in the plane of a and b as it does at best, so the coefficient there is of little use, and a few carriers of the other sign can set it.", "The highest power factor is sought among the dopings of 10¹⁷ to 10²¹ per cm³ that give the coefficient the carriers' own sign, and leave the Fermi level within 0.5 eV of the overlap. At 900 K there is no such doping. At 300 and 600 K its coefficient is under 100 μV/K in size, so the carriers' own conduction of heat would leave a poor thermoelectric."]}, "run_times": {"this_property": ["r²SCAN single point, 2 runs (14 atoms): 8 s (45 k-points) and 12 s (128 k-points) on 4 vCPUs (AMD EPYC).", "r²SCAN single point (14 atoms, 297 k-points): 9 s on 16 vCPUs (AMD EPYC).", "r²SCAN single point with band energies, 2 runs (14 atoms, 112 k-points): 14 s (bands at 58 k-points) and 26 s (bands at 283 k-points) on 16 vCPUs (AMD EPYC).", "r²SCAN single point with band energies (14 atoms, 112 k-points, bands at 17 k-points): 18 s on 4 vCPUs (AMD EPYC).", "r²SCAN+SOC single point with band energies, 5 runs (14 atoms, 63 k-points): from 22 s (bands at 20 k-points) to 88 s (bands at 124 k-points) on 16 vCPUs (AMD EPYC), summing to 5.1 min.", "BoltzTraP2, band interpolation and Boltzmann transport (14 atoms, 14 bands, 406 irreducible k-points): 13 s on 4 vCPUs (AMD EPYC).", "BoltzTraP2, band interpolation and search for valleys (14 atoms, 14 bands, 406 irreducible k-points): 7 s on 4 vCPUs (AMD EPYC).", "Together these used 99 vCPU-minutes."]}}